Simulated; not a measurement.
{"property": "hyperfine couplings of a paramagnetic defect, as ESR and ENDOR would see them", "host": "hafnon, HfSiO₄", "formula": "HfSiO4", "defect": "a vacancy of Si", "symbol": "v_Si", "charge": -2, "spin_S": "1", "method": "Every coupling is calculated by DFT, and not measured, in the plane-wave PAW program VASP 6.6.1 (a patched build), with the tensors as in Szász, Hornos, Marsman and Gali (Phys. Rev. B 88, 075202). Each is under its method's name: the screened hybrid HSE06; DD-PBE0, an unscreened hybrid with a share of 1/ε∞ = 0.269 of exact exchange (with ε∞ from r²SCAN in our DFT code); the meta-GGA r²SCAN; or the GGA PBEsol. With less exact exchange a trapped carrier tends to spread further. The cell has 180 sites, on r²SCAN's lattice from our DFT code, with the Γ point alone, a cutoff of 400 eV and the PAW files Hf_sv, O and Si_GW. The starting structure and the spin came from an earlier search over sites, shapes and spins, in r²SCAN and HSE06 in our DFT code. HSE06 relaxed it at that spin, aiming at forces under 0.05 eV/Å. Each method was then made self-consistent at that one structure and spin, from HSE06's orbitals. The contact term includes VASP's perturbative term for the core's polarisation at O, which VASP finds with a GGA's potential in every method. It leaves out the frozen core's polarisation at Hf and Si. No quadrupole coupling is given for Hf, as the field gradient there depends too much on the PAW file or on spin–orbit coupling. No zero-field splitting is given, since this method can't give one for spins on heavier atoms or on separate anions. The calculation is scalar-relativistic, with no spin–orbit coupling, and so has no g shift and no orbital term. It has no vibrations either. Nuclear spins, moments and abundances are from EasySpin's table, after Stone (IAEA INDC(NDS)-0658 and 0650).", "lab_check": "For nuclei other than transition-metal guests' own, the method passed its check against 73 measured couplings of 45 centres: HSE06's median error in a coupling's size was 7%, with 65 within 30%. DD-PBE0's was 7%, r²SCAN's 10% and PBEsol's 19%. HSE06's median error in 16 measured quadrupole couplings' sizes was 8%, and 58 of 71 centres had the point group of their source's model. Signs weren't checked, and many of the measured values were read from abstracts or from others' tables. Another 8 measured centres have no finished calculation.", "known_error": "In tests in HSE06 on a few centres, the largest coupling of the atom with the most spin changed by up to 7% in a cell twice as large (5 centres, in SiC, AlN, Si₃N₄ and HfO₂), by up to 3% with a higher cutoff and finer grids (9 centres), and by under 1% when relaxed further (10). In the first two of those tests, weaker couplings changed by up to 11% and 6%. All of those were at the Γ point. For five more centres in smaller cells of InGaZnO₄, In₂O₃ and ZnO, three of them at a mean-value point, the higher cutoff and finer grids changed none by over 4%. In narrower gaps the spin reaches further, and the errors are larger: for Se⁺ in Si, in PBEsol, 512 sites on a mesh changed the nearest Si's coupling by about 20%, and a weaker one by over a factor of two. Each PAW file was tested on a few small radicals or free ions, against all-electron X2C in PySCF in the same functional, with the coupling's operator by our own code. Each isotope below has VASP's error in a for the worst test with s-like spin, and for the worst with pure p or d spin, whose a comes from polarisation alone, where there was such a test. Those errors are percentages of the all-electron HSE06 value, and a positive one lies on the side away from zero. With p or d spin, much of r²SCAN's and PBEsol's difference from HSE06 in a is this error in the core's treatment, so b and the atoms' spins compare the functionals more fairly. The field gradients weren't tested in that way. Quadrupole couplings of B, Zn, Ga, Ge and In may be somewhat off. Searching 61 defects again, with three times the random moves, found a lower state at 7 of their 183 stable charges (4%).", "definitions": "Couplings are for H = S·A·I, with the state's whole spin S, and include the sign of the isotope's magnetic moment. The isotropic part a is the contact term. The axial part b is half of the dipolar principal value of largest size, so an axial tensor has a + 2b along its axis and a − b across it. At g = 2, 28.0 MHz splits a line by 1 mT. Vzz is the electric field gradient's principal value of largest size, and η is |Vxx − Vyy|/|Vzz|. In the methods other than HSE06, b and Vzz are from the principal values whose axes lie nearest to HSE06's. An atom's spin is the net spin, in electrons, of all the space that is nearer to it than to any other atom, so a vacancy's is shared among its neighbours. The parts by angular momentum are those within its PAW sphere, which misses much of a diffuse orbital and can take in some of a neighbour's. Places are in Å from the defect's middle. They and the axes are in the Cartesian frame of the primitive cell below. A small v is a vacancy.", "notes": ["In the search this charge was never the lowest, at any Fermi level in the gap, so it would be seen only out of equilibrium, as after light or irradiation.", "Another state, with S = 0, was relaxed too, and in HSE06 lies 0.16 eV above this one."], "structure_in_HSE06": {"in_words": "A 4-fold site of Si is empty.", "atoms_as_element_x_y_z_spin": ["O 0.04 -1.26 1.22 0.03", "O -1.27 0.04 -1.22 0.03", "O 1.31 0.00 -1.27 0.87", "O 0.00 1.31 1.27 0.87", "Hf -0.13 0.01 -2.84 -0.01", "Hf 0.00 -0.12 2.84 -0.01"]}, "spin_on_all_atoms_by_element": {"HSE06": {"Hf": -0.02, "O": 2.0, "Si": 0.02}, "DD-PBE0": {"Hf": -0.02, "O": 2.0, "Si": 0.02}, "r²SCAN": {"Hf": -0.02, "O": 2.0, "Si": 0.02}, "PBEsol": {"Hf": -0.01, "O": 1.98, "Si": 0.02}}, "isotopes": {"¹⁷O": {"I": "5/2", "γ/2π_MHz/T": -5.774, "Q_barn": -0.0256, "natural_abundance_percent": 0.038, "tests_on_radicals": {"with s-like spin": {"all_electron_a_in_HSE06_MHz": -275, "VASP's_error_percent": {"HSE06": 3, "r²SCAN": 15, "PBEsol": 6}}, "with pure p spin": {"all_electron_a_in_HSE06_MHz": -58.8, "VASP's_error_percent": {"HSE06": 5, "r²SCAN": 69, "PBEsol": 19}}, "VASP's_error_in_b_in_HSE06_percent": 2}}, "²⁹Si": {"I": "1/2", "γ/2π_MHz/T": -8.465, "natural_abundance_percent": 4.6832, "tests_on_radicals": {"with s-like spin": {"all_electron_a_in_HSE06_MHz": -416, "VASP's_error_percent": {"HSE06": 1, "r²SCAN": -5, "PBEsol": 2}}, "with pure p spin": {"all_electron_a_in_HSE06_MHz": -145, "VASP's_error_percent": {"HSE06": 3, "r²SCAN": -15, "PBEsol": 8}}, "VASP's_error_in_b_in_HSE06_percent": -1}}, "¹⁷⁷Hf": {"I": "7/2", "γ/2π_MHz/T": 1.728, "Q_barn": 3.37, "natural_abundance_percent": 18.6, "tests_on_radicals": {"with pure d spin": "none", "with s-like spin": {"all_electron_a_in_HSE06_MHz": 511, "VASP's_error_percent": {"HSE06": 10, "r²SCAN": 10, "PBEsol": 12}}, "VASP's_error_in_b_in_HSE06_percent": -7}}}, "about_the_shells": "No symmetry was imposed on the runs. The approximate point group has those of the crystal's operations that keep the nearby atoms within 0.07 Å (0.2 Å in a flexible network, if its bonds match), and the main spins and their couplings within 15%, in HSE06 or on a mesh if one was run. Spins and tensors are averaged over it, since the supercell and its k-point often have less symmetry than the defect. Where they split like nuclei by more than that, the group found is too low. A shell is the nuclei of one element that lie about as far from the defect's middle and whose principal values match within about 5% of the largest, by symmetry or by chance. Its values are their mean, and its place, neighbours and axis are those of one of them. Only the defect's own atoms, those with the most spin and the most strongly coupled are given, and none that lies nearly as close to the defect's image in the next cell. The values are for one frozen structure, whose spin can be gathered on fewer atoms than ESR finds. A real centre that hops or tunnels between like distortions shows their average, and one on another of the host's sites may differ.", "approximate_point_group": "C2", "shells": [{"nucleus": "¹⁷O", "count": 2, "role": "the one with the most spin in HSE06", "place_Å": "1.31 0.00 -1.27", "neighbours": "2 Hf at 2.05 to 2.13 Å and 1 O at 2.22 Å", "spin_on_each_atom": {"HSE06": 0.869, "DD-PBE0": 0.875, "r²SCAN": 0.834, "PBEsol": 0.745}, "spin_in_its_sphere_in_HSE06": {"s": 0.015, "p": 0.706}, "isotropic_a_MHz": {"HSE06": -32.7, "DD-PBE0": -33.2, "r²SCAN": -57.8, "PBEsol": -23.0}, "core's_part_of_a_in_HSE06_MHz": 55.7, "axial_b_MHz": {"HSE06": -65.1, "DD-PBE0": -65.5, "r²SCAN": -63.1, "PBEsol": -54.7}, "principal_values_in_HSE06_MHz": [-163, 33.2, 31.7], "axis_of_b_in_HSE06": "-0.40 -0.05 0.91", "quadrupole_coupling_eQVzz/h_MHz": {"HSE06": -14.7, "DD-PBE0": -14.8, "r²SCAN": -13.9, "PBEsol": -11.7}, "η_in_HSE06": 0.26}, {"nucleus": "¹⁷O", "count": 2, "place_Å": "2.06 0.01 -3.36", "from_the_nearest_atom_with_the_most_spin_Å": 2.22, "neighbours": "1 Si at 1.62 Å and 2 Hf at 2.25 to 2.27 Å", "spin_on_each_atom": {"HSE06": 0.082, "DD-PBE0": 0.08, "r²SCAN": 0.088, "PBEsol": 0.104}, "spin_in_its_sphere_in_HSE06": {"s": 0.01, "p": 0.068}, "isotropic_a_MHz": {"HSE06": -39.5, "DD-PBE0": -39.6, "r²SCAN": -40.5, "PBEsol": -34.7}, "core's_part_of_a_in_HSE06_MHz": 4.98, "axial_b_MHz": {"HSE06": -6.85, "DD-PBE0": -6.69, "r²SCAN": -7.36, "PBEsol": -8.19}, "principal_values_in_HSE06_MHz": [-53.2, -32.7, -32.5], "axis_of_b_in_HSE06": "-0.22 0.02 0.98", "quadrupole_coupling_eQVzz/h_MHz": {"HSE06": -3.92, "DD-PBE0": -3.89, "r²SCAN": -3.84, "PBEsol": -3.97}, "η_in_HSE06": 0.87}, {"nucleus": "²⁹Si", "count": 2, "place_Å": "3.26 0.01 -4.45", "from_the_nearest_atom_with_the_most_spin_Å": 3.73, "neighbours": "4 O at 1.62 to 1.63 Å", "spin_on_each_atom": {"HSE06": 0.009, "DD-PBE0": 0.009, "r²SCAN": 0.01, "PBEsol": 0.011}, "spin_in_its_sphere_in_HSE06": {"s": 0.003, "p": 0.006, "d": 0.003}, "isotropic_a_MHz": {"HSE06": -12.7, "DD-PBE0": -12.6, "r²SCAN": -13.6, "PBEsol": -13.9}, "axial_b_MHz": {"HSE06": -1.42, "DD-PBE0": -1.4, "r²SCAN": -1.48, "PBEsol": -1.58}, "principal_values_in_HSE06_MHz": [-15.5, -11.3, -11.2], "axis_of_b_in_HSE06": "0.84 0.00 -0.54"}, {"nucleus": "¹⁷O", "count": 2, "place_Å": "-1.27 0.04 -1.22", "from_the_nearest_atom_with_the_most_spin_Å": 2.58, "neighbours": "2 Hf at 1.93 to 1.98 Å", "spin_on_each_atom": {"HSE06": 0.033, "DD-PBE0": 0.03, "r²SCAN": 0.053, "PBEsol": 0.099}, "spin_in_its_sphere_in_HSE06": {"s": 0.002, "p": 0.029}, "isotropic_a_MHz": {"HSE06": -7.58, "DD-PBE0": -7.47, "r²SCAN": -10.2, "PBEsol": -10.6}, "core's_part_of_a_in_HSE06_MHz": 2.3, "axial_b_MHz": {"HSE06": -2.12, "DD-PBE0": -1.99, "r²SCAN": -3.27, "PBEsol": -5.74}, "principal_values_in_HSE06_MHz": [-11.8, -6.44, -4.49], "axis_of_b_in_HSE06": "0.92 0.14 0.37", "quadrupole_coupling_eQVzz/h_MHz": {"HSE06": 1.74, "DD-PBE0": 1.78, "r²SCAN": 1.52, "PBEsol": 1.0}, "η_in_HSE06": 0.15}, {"nucleus": "¹⁷⁷Hf", "count": 2, "place_Å": "3.35 0.00 -1.49", "from_the_nearest_atom_with_the_most_spin_Å": 2.05, "neighbours": "8 O at 2.05 to 2.27 Å", "spin_on_each_atom": {"HSE06": -0.004, "DD-PBE0": -0.004, "r²SCAN": -0.004, "PBEsol": -0.001}, "spin_in_its_sphere_in_HSE06": {"p": 0.001, "d": -0.004}, "isotropic_a_MHz": {"HSE06": -4.22, "DD-PBE0": -4.18, "r²SCAN": -3.94, "PBEsol": -2.96}, "axial_b_MHz": {"HSE06": 1.35, "DD-PBE0": 1.35, "r²SCAN": 1.34, "PBEsol": 1.39}, "principal_values_in_HSE06_MHz": [-5.64, -5.49, -1.52], "axis_of_b_in_HSE06": "0.99 -0.04 -0.12"}, {"nucleus": "¹⁷⁷Hf", "count": 2, "place_Å": "-3.17 0.00 -1.51", "from_the_nearest_atom_with_the_most_spin_Å": 4.42, "neighbours": "8 O at 1.93 to 2.37 Å", "spin_on_each_atom": {"HSE06": 0.002, "DD-PBE0": 0.002, "r²SCAN": 0.003, "PBEsol": 0.005}, "spin_in_its_sphere_in_HSE06": {"d": 0.002}, "isotropic_a_MHz": {"HSE06": 2.97, "DD-PBE0": 2.8, "r²SCAN": 4.62, "PBEsol": 6.81}, "axial_b_MHz": {"HSE06": 0.37, "DD-PBE0": 0.35, "r²SCAN": 0.56, "PBEsol": 0.99}, "principal_values_in_HSE06_MHz": [3.72, 2.63, 2.55], "axis_of_b_in_HSE06": "0.98 0.01 0.21"}, {"nucleus": "¹⁷⁷Hf", "count": 2, "place_Å": "-0.13 0.01 -2.84", "from_the_nearest_atom_with_the_most_spin_Å": 2.13, "neighbours": "8 O at 1.98 to 2.42 Å", "spin_on_each_atom": {"HSE06": -0.006, "DD-PBE0": -0.006, "r²SCAN": -0.007, "PBEsol": -0.006}, "spin_in_its_sphere_in_HSE06": {"d": -0.007}, "isotropic_a_MHz": {"HSE06": -0.07, "DD-PBE0": -0.11, "r²SCAN": -0.61, "PBEsol": -0.33}, "axial_b_MHz": {"HSE06": 0.75, "DD-PBE0": 0.74, "r²SCAN": 0.69, "PBEsol": 0.74}, "principal_values_in_HSE06_MHz": [1.44, -1.0, -0.64], "axis_of_b_in_HSE06": "0.54 0.03 0.84"}, {"nucleus": "²⁹Si", "count": 2, "place_Å": "0.00 3.29 -1.49", "from_the_nearest_atom_with_the_most_spin_Å": 3.4, "neighbours": "4 O at 1.62 to 1.63 Å", "spin_on_each_atom": {"HSE06": 0.0, "DD-PBE0": 0.0, "r²SCAN": 0.0, "PBEsol": 0.0}, "isotropic_a_MHz": {"HSE06": 0.18, "DD-PBE0": 0.17, "r²SCAN": 0.21, "PBEsol": 0.19}, "axial_b_MHz": {"HSE06": -0.25, "DD-PBE0": -0.25, "r²SCAN": -0.24, "PBEsol": -0.22}, "principal_values_in_HSE06_MHz": [0.53, 0.32, -0.32], "axis_of_b_in_HSE06": "-0.16 0.83 -0.54"}], "agreement_between_methods": {"about": "Each is against HSE06. The overlap is 1 − Σ|s − s′|/Σ(|s| + |s′|) over all atoms, and is 1 where their spins are the same. The counts and the mean are over the shells above that have a principal value of 5 MHz or more in HSE06, and the mean is of the changes' sizes, in the principal value whose axis lies nearest to that of HSE06's largest. DD-PBE0 has nearly HSE06's share of exact exchange in this host, so their agreement is little test.", "DD-PBE0": {"overlap_of_the_atoms'_spins": 0.99, "shells_with_the_same_sign_of_a": "5 of 5", "same_strongest_shell": true, "mean_change_in_the_largest_principal_value_percent": 1}, "r²SCAN": {"overlap_of_the_atoms'_spins": 0.96, "shells_with_the_same_sign_of_a": "5 of 5", "same_strongest_shell": true, "mean_change_in_the_largest_principal_value_percent": 14}, "PBEsol": {"overlap_of_the_atoms'_spins": 0.88, "shells_with_the_same_sign_of_a": "5 of 5", "same_strongest_shell": true, "mean_change_in_the_largest_principal_value_percent": 29}}, "host_crystal": {"space_group": "I4_1/amd", "primitive_cell_Å": ["3.2906 3.2906 2.9854", "-3.2906 -3.2906 2.9854", "3.2906 -3.2906 -2.9854"], "supercell_matrix": [[3, 1, 1], [-1, 0, 2], [-2, -3, -2]], "nearest_image_Å": 13.7}, "run_times": ["a rough start in PBEsol or PBEsol+U, an HSE06 relaxation, and the couplings in HSE06 and then in the three other methods, in VASP (179 atoms): 12,322 s on 16 vCPUs (AMD EPYC).", "a rough start in PBEsol or PBEsol+U and an HSE06 relaxation of the other state, in VASP (179 atoms): 10,187 s on 16 vCPUs (AMD EPYC)."]}